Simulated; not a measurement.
{"formula": "FeCo", "space_group": "C2/m", "property": "Bader charges", "method": {"name": "r²SCAN, with Bader's analysis of the density", "program": "our DFT code", "known_error": "In our tests on over 100 crystals, our DFT code's and VASP's mean charges of an element differed by 0.01 e in the median, and by about 0.3 e at most, in perchlorates, where our DFT code's match a calculation with all the electrons."}, "notes": ["A Bader charge is not an oxidation state: in a salt it's usually smaller, and in an alloy it also counts how the atoms share the space.", "Our own script averages the atoms' charges, and gives any maximum of the density on a bond between two like atoms of a non-metal or metalloid to those atoms.", "Electrons between the atoms, as in an electride, count as an atom's unless the density has a maximum there.", "The remaining notes are on the crystal's structure and ground state.", "r²SCAN puts the magnetic metals Cr, Fe and Co too low in energy beside many of their compounds, so one that has been made can seem unstable, most of all where that element is among its competing phases.", "r²SCAN can give a metal moments that are too large, or that the real one lacks, and can choose the wrong order."], "values": {"mean_charges_e": {"Fe": 0.17, "Co": -0.17}, "mean_basin_volumes_Å3": {"Fe": 11.1, "Co": 11.7}}, "structure": {"cell": {"a": 8.501, "b": 4.003, "c": 4.899, "beta": 125.07}, "sites": [["Fe", "2a", 0, 0, 0], ["Fe", "4i", 0.3373, 0, 0.1717], ["Co", "2c", 0, 0, 0.5], ["Co", "4i", 0.333, 0, 0.6674]], "relaxed_in": "r²SCAN", "starting_structure": "a calculated one from the Alexandria database"}, "ground_state": {"method": "r²SCAN", "program": "our DFT code", "energy_above_hull_meV_per_atom": 71, "magnetic_order": "ferromagnetic"}, "notes_on_the_results": {"notes": ["The remaining notes are on the crystal's structure and ground state.", "The crystal lies 71 meV per atom above another structure of this formula, a measured one (COD 9004229) in space group Pm-3m."]}, "run_times": {"this_property": ["Our DFT code, r²SCAN single point with Bader charges (6 atoms, 1,280 k-points, spin-polarised): 85 s on 16 vCPUs (Intel Xeon)."]}}